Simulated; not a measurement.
{"formula": "Fr2Cl13", "space_group": "P-1", "property": "relaxed structure and formation energy", "method": {"name": "r²SCAN+rVV10", "program": "dft", "known_error": "On compounds with a large volume per atom in our tests, it missed measured formation enthalpies by 0.06 eV per atom and volumes by 1.7% on average."}, "notes": ["DFT took every step of the relaxation. No distortion of lower symmetry was looked for, except any that an order of spins or orbitals brings, so the crystal may be unstable against one.", "The values with spin–orbit coupling rest on a further run, with no atom moved. All the others leave it out.", "The hull is built from a list of measured and predicted phases of these elements, in the same method. Most of those were relaxed by a learned potential and then loosely by DFT, which in a few left the potential's cell as it was.", "The states at the Fermi level are averaged over about 0.1 eV.", "A label such as Cl1 counts that element's sites, in the structure's order.", "The formation energy is relative to bcc Fr (a calculated form, as the solid has never been made) and Cl₂ molecules.", "Nearly all the compounds of Fr from which the hull is built are copies of like elements' compounds, so a missing competing phase is likelier than usual.", "DFT overbinds the Cl₃⁻ ion. In our test of the free ion, Cl⁻ and Cl₂ bind by 1.07 eV in CCSD(T), but by 1.50 in r²SCAN and 1.29 in HSE06. So a crystal that holds it can seem more stable than it is, by about that difference for each ion. In our tests on three salts of Br₃⁻ and I₃⁻, which are measured from the solid halogens, r²SCAN and HSE06 differed by under 0.1 eV, against 0.6 to 0.7 for those of F₃⁻.", "Francium has no stable isotope, so this crystal is radioactive."], "caution": "Some of these results are doubtful; see the notes after them.", "structure": {"cell": {"a": 6.957, "b": 7.146, "c": 10.493, "alpha": 103.92, "beta": 106.45, "gamma": 92.16}, "sites": [["Fr", "2i", 0.3089, 0.0944, 0.7733], ["Cl", "1a", 0, 0, 0], ["Cl", "2i", 0.0744, 0.2628, 0.4871], ["Cl", "2i", 0.1159, 0.7536, 0.0964], ["Cl", "2i", 0.2448, 0.7292, 0.4694], ["Cl", "2i", 0.3213, 0.6493, 0.9151], ["Cl", "2i", 0.507, 0.6022, 0.7893], ["Cl", "2i", 0.4137, 0.2323, 0.4816]], "relaxed_in": "r²SCAN+rVV10", "before_relaxation": {"source": "a guess, made by putting other elements into another crystal's structure, with its cell estimated from like compounds, by learned potentials and a fit to DFT's volumes", "space_group": "P-1", "cell": {"a": 7.155, "b": 8.543, "c": 10.048, "alpha": 102.48, "beta": 103.48, "gamma": 102.63}, "sites": [["Fr", "2i", 0.2462, 0.1084, 0.7632], ["Cl", "1a", 0, 0, 0], ["Cl", "2i", 0.0731, 0.2449, 0.4708], ["Cl", "2i", 0.2361, 0.9212, 0.1563], ["Cl", "2i", 0.2466, 0.7592, 0.4928], ["Cl", "2i", 0.347, 0.7041, 0.9405], ["Cl", "2i", 0.4345, 0.5473, 0.7913], ["Cl", "2i", 0.4496, 0.2699, 0.5214]]}}, "values": {"formation_energy_eV_per_atom": -0.715, "energy_above_hull_meV_per_atom": 86, "band_gap_eV": 0.0, "states_at_fermi_level_per_eV_per_atom": 0.08, "unenhanced_sommerfeld_coefficient_mJ_per_K2_per_mol_of_atoms": 0.19, "density_g_per_cm3": 3.12, "volume_Å3_per_atom": 32.16, "magnetic_order": "none", "formation_energy_with_spin_orbit_eV_per_atom": -0.715, "band_gap_with_spin_orbit_eV": 0.0, "states_at_fermi_level_with_spin_orbit_per_eV_per_atom": 0.08, "dimensions_of_bonding": 3, "is_polar": false, "nearest_neighbours_Å": {"Cl–Cl": 2.08, "Fr–Cl": 3.5}, "neighbours": {"Fr": "13 Cl at 3.50 to 4.07 Å [2 more Cl at 4.37 to 4.39 Å]", "Cl1 and Cl2": "2 Cl at 2.30 to 2.39 Å (169 to 180° apart) and 2 Fr at 3.50 to 3.78 Å", "Cl3": "2 Cl at 2.30 and 2.67 Å (91° apart) and 2 Fr at 3.69 and 3.86 Å", "Cl4": "2 Cl at 2.28 and 2.39 Å (158° apart) and 1 Fr at 3.50 Å", "Cl5": "2 Cl at 2.08 and 2.67 Å (172° apart) and 3 Fr (1 at 3.56, 1 at 3.82 and 1 at 3.87 Å)", "Cl6": "1 Cl at 2.08 Å and 2 Fr at 3.78 and 3.85 Å", "Cl7": "2 Cl at 2.28 and 2.39 Å (164° apart) and 2 Fr at 3.68 and 4.07 Å"}, "lowest_mixture_of_other_formulas": [{"formula": "FrCl5", "space_group": "C2/m", "share_of_atoms": 0.8, "formation_energy_eV_per_atom": -0.95, "structure_is_by_analogy": true}, {"formula": "Cl2", "space_group": "Cmce", "share_of_atoms": 0.2, "formation_energy_eV_per_atom": -0.207, "structure_is_from": "the Materials Project"}], "energy_above_that_mixture_meV_per_atom": 86, "lower_form_from_a_second_start": {"space_group": "P-1", "cell": {"a": 6.95, "b": 6.698, "c": 11.306, "alpha": 115.12, "beta": 97.83, "gamma": 96.32}, "sites": [["Fr", "2i", 0.3236, -0.0399, 0.7212], ["Cl", "1a", 0, 0, 0], ["Cl", "2i", 0.0736, 0.3171, 0.5721], ["Cl", "2i", 0.1179, 0.8826, 0.159], ["Cl", "2i", 0.2392, 0.7615, 0.3451], ["Cl", "2i", 0.3713, 0.6856, 0.9421], ["Cl", "2i", 0.5581, 0.5328, 0.8192], ["Cl", "2i", 0.3104, 0.3771, 0.4867]]}}, "notes_on_the_results": {"notes": ["The crystal's relaxation moved far from the starting structure.", "Started from a learned potential's guess instead, DFT relaxes the crystal into another form, with space group P-1 and 30.92 Å³ per atom, which is 16 meV per atom lower, and which the energy above the hull doesn't count. That form is ferromagnetic, with moments of up to 0.23 μB within atomic spheres.", "Neighbours in that form: Fr has 14 Cl at 3.60 to 4.05 Å [1 more Cl at 4.37 Å]. Cl1 has 2 Cl at 2.34 Å (180° apart) and 2 Fr at 4.05 Å. Cl2 has 2 Cl at 2.10 and 2.57 Å (174° apart) and 3 Fr (1 at 3.64, 1 at 3.89 and 1 at 3.97 Å). Cl3 has 2 Cl at 2.34 and 2.63 Å (177° apart) and 2 Fr at 3.60 and 3.80 Å. Cl4 has 3 Cl (1 at 2.57, 1 at 2.63 and 1 at 2.75 Å) and 2 Fr at 3.72 and 3.81 Å. Cl5 and Cl7 have 1 Cl at 2.06 to 2.10 Å and 2 Fr at 3.65 to 3.93 Å. Cl6 has 2 Cl at 2.06 and 2.75 Å (166° apart) and 2 Fr at 3.62 and 3.91 Å.", "The other values and the later notes are of the crystal, and not of that form.", "Another structure of this formula, one built by analogy with a form of Rb₂Cl₁₃, in space group P-1 too, is level with the crystal, and has nearly the same volume.", "No moments survive from a start with parallel spins.", "In our runs, under 1% of the halogen-rich crystals that began from a measured structure were metals without moments. So the real crystal may distort, split its valences or take moments, and have a gap, though HSE06 seldom opened one in such a metal's own structure."]}, "run_times": {"relaxation_and_ground_state": ["The learned potential PET-MAD, first guess at the structure, which DFT may not use (15 atoms): 22 s on 4 vCPUs (AMD EPYC).", "r²SCAN+rVV10 single point, 48 runs: from 20 s (15 atoms, 72 k-points, light settings) to 3.9 min (30 atoms, 32 k-points, spin-polarised, light settings) on 16 vCPUs, summing to 74 min.", "r²SCAN+rVV10 relaxation, 5 runs (15 atoms): from 65 s (40 k-points, 3 steps) to 16 min (90 k-points, spin-polarised, 18 steps) on 16 vCPUs (Intel Xeon), summing to 33 min.", "r²SCAN+rVV10 single point with band energies (15 atoms, 120 k-points, bands at 274 k-points): 75 s on 16 vCPUs (Intel Xeon).", "r²SCAN+rVV10 single point with density of states (15 atoms, 48 k-points, 384-point k-mesh for the density of states): 63 s on 16 vCPUs (Intel Xeon).", "r²SCAN+rVV10+SOC single point with density of states (15 atoms, 48 k-points, 384-point k-mesh for the density of states): 22 min on 16 vCPUs (Intel Xeon).", "Together these used 35 vCPU-hours."]}}